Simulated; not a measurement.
{"formula": "Mg2Pd2Au7", "space_group": "Immm", "property": "Mössbauer parameters", "of": {"nucleus": "197Au"}, "method": {"name": "r²SCAN", "program": "dft", "known_error": "Those of linear gold(I) were 11 to 38% too small, and those of square-planar gold(III) up to 1.9 mm/s off, most of all where the measured one is near zero."}, "notes": ["Spin–orbit coupling is left out, which can move the gradients at and beside Au. In our tests it moved some heavy elements' by next to nothing, and Bi's in Bi₂Se₃ by over half.", "Where the asymmetry is near 1, the signs and Vzz's axis say little."], "values": {"sites": {"Au1": {"isomer_shift_mm_per_s": null, "quadrupole_splitting_mm_per_s": -2.16, "Vzz_1e21_V_per_m2": -17.9, "asymmetry": 0.95, "Vzz_axis": "along b"}, "Au2": {"isomer_shift_mm_per_s": null, "quadrupole_splitting_mm_per_s": -1.68, "Vzz_1e21_V_per_m2": -15.8, "asymmetry": 0.07, "Vzz_axis": "along b"}, "Au3": {"isomer_shift_mm_per_s": null, "quadrupole_splitting_mm_per_s": 1.55, "Vzz_1e21_V_per_m2": 14.5, "asymmetry": 0.2, "Vzz_axis": "at 87° to its shortest bond (to Pd)"}}}, "structure": {"cell": {"a": 4.012, "b": 8.306, "c": 11.677}, "sites": [["Mg", "4i", 0, 0, 0.1722], ["Pd", "4g", 0, 0.2366, 0], ["Au", "2b", 0, 0.5, 0.5], ["Au", "4j", 0.5, 0, 0.3532], ["Au", "8l", 0, 0.2475, 0.3358]], "relaxed_in": "r²SCAN", "starting_structure": "a calculated one from the Alexandria database"}, "ground_state": {"method": "r²SCAN", "program": "dft", "energy_above_hull_meV_per_atom": 76, "magnetic_order": "none"}, "notes_on_the_results": {"notes": ["The parameters are for atoms at rest. Velocities are for the γ ray of 77.3 keV. The splitting has the sign of eQVzz, for the ground level's tabulated quadrupole moment Q of +547 mb (Stone, IAEA, INDC(NDS)-0833, 2021). A site's number counts its element's sites in the structure's order.", "At Au1 the isomer shift comes out as +1.99 mm/s.", "At Au2 the isomer shift comes out as +1.54 mm/s.", "At Au3 the isomer shift comes out as +1.52 mm/s.", "By Löwdin's projections in the DFT code, Au1's d orbitals hold 9.79 electrons, and dxy + dx²−y² − (dxz + dyz)/2 − dz² is +0.03, with z along the axis of Vzz; Au2's d orbitals hold 9.80 electrons, and dxy + dx²−y² − (dxz + dyz)/2 − dz² is +0.02, with z along the axis of Vzz; Au3's d orbitals hold 9.78 electrons, and dxy + dx²−y² − (dxz + dyz)/2 − dz² is −0.01, with z along the axis of Vzz. These counts move charge from anions to cations, so they compare only between sites with like neighbours, and to about 0.03 electron. A positive imbalance makes Vzz more positive, but uneven p orbitals, which aren't counted, often outweigh it.", "The isomer shift is against a source in Pt, from the density at the nucleus by a straight line that is fitted to the measured shifts of 12 sites. It misses those by nearly a fifth of their range, so the shift isn't given as a value."]}, "run_times": {"this_property": ["r²SCAN single point with electric field gradients (11 atoms, 1,080 k-points): 53 s on 4 vCPUs (Intel Xeon).", "r²SCAN single point with electric field gradients on a coarser k-mesh as a check (11 atoms, 432 k-points): 23 s on 4 vCPUs (Intel Xeon).", "r²SCAN single point (11 atoms, 432 k-points): 60 s on 4 vCPUs (Intel Xeon).", "Together these used 9.1 vCPU-minutes."]}}